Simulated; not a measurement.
{"series": "Ions by the loss of tBu from M(tBu)Cl, in the gas", "what_changes": "the central atom, M", "about": "These values are gathered from the members' own records, and the series may have further members that aren't given here. A pair of members is compared in the methods that have both. The methods disagree on it if two put it in opposite orders, each by more than any stated margin, and it's otherwise too close to tell if one is within that margin. Signs are counted likewise. A percentage is null where the mean size is within the margin. Agreement between methods doesn't show that they're right.", "quantities": [{"quantity": "the threshold at 0 K of dissociative attachment, with the electron on what is lost, in eV", "methods_and_checks": ["A threshold is the least energy that an electron has to bring for the parts at rest, with no barrier or resonance calculated, and a negative one means that the step gives out energy. Single points in PySCF, in a triple-zeta basis with diffuse functions (quadruple zeta for CCSD(T)), on ωB97X-D3(BJ) structures, with a shared spin–orbit shift and, unless the value is vertical, zero-point energy. A member may never have been made. Each ion has the lowest form that any start reached. Other isomers weren't searched for, and may lie lower. Thresholds of attachment aren't checked against measurements."], "members": [{"member": "e⁻ + Mg(tBu)Cl → MgCl + tBu⁻", "ωB97M-V": 2.24, "PBE0-D3(BJ)": 2.08, "r²SCAN-D4": 1.91, "B2GP-PLYP-D3(BJ)": 2.14, "CCSD(T)": 2.16}, {"member": "e⁻ + Se(tBu)Cl → SeCl + tBu⁻", "ωB97M-V": 2.64, "PBE0-D3(BJ)": 2.66, "r²SCAN-D4": 2.51, "B2GP-PLYP-D3(BJ)": 2.67, "CCSD(T)": 2.63}, {"member": "e⁻ + Te(tBu)Cl → TeCl + tBu⁻", "ωB97M-V": 2.19, "PBE0-D3(BJ)": 2.23, "r²SCAN-D4": 2.05, "B2GP-PLYP-D3(BJ)": 2.24, "CCSD(T)": 2.15}], "agreement": {"margin": 0.05, "all methods": {"on_each_member's_sign": {"agree": 3, "disagree": 0}, "on_each_pair's_order": {"agree": 2, "disagree": 0, "too_close_to_tell": 1}}, "PBE0-D3(BJ) against ωB97M-V": {"on_each_member's_sign": {"agree": 3, "disagree": 0}, "on_each_pair's_order": {"agree": 2, "disagree": 0, "too_close_to_tell": 1}, "mean_difference": -0.0333, "mean_absolute_difference_as_percent_of_the_mean_size": 3.1, "mean_absolute_difference_in_changes_between_members_as_percent_of_their_mean_size": 44.4}, "r²SCAN-D4 against ωB97M-V": {"on_each_member's_sign": {"agree": 3, "disagree": 0}, "on_each_pair's_order": {"agree": 2, "disagree": 0, "too_close_to_tell": 1}, "mean_difference": -0.2, "mean_absolute_difference_as_percent_of_the_mean_size": 8.5, "mean_absolute_difference_in_changes_between_members_as_percent_of_their_mean_size": 44.4}, "B2GP-PLYP-D3(BJ) against ωB97M-V": {"on_each_member's_sign": {"agree": 3, "disagree": 0}, "on_each_pair's_order": {"agree": 2, "disagree": 0, "too_close_to_tell": 1}, "mean_difference": -0.00667, "mean_absolute_difference_as_percent_of_the_mean_size": 2.5, "mean_absolute_difference_in_changes_between_members_as_percent_of_their_mean_size": 33.3}, "CCSD(T) against ωB97M-V": {"on_each_member's_sign": {"agree": 3, "disagree": 0}, "on_each_pair's_order": {"agree": 2, "disagree": 0, "too_close_to_tell": 1}, "mean_difference": -0.0433, "mean_absolute_difference_as_percent_of_the_mean_size": 1.8, "mean_absolute_difference_in_changes_between_members_as_percent_of_their_mean_size": 15.6}}}, {"quantity": "the threshold at 0 K of dissociative ionisation, in eV", "methods_and_checks": ["A threshold is the least energy that an electron has to bring for the parts at rest, with no barrier or resonance calculated, and a negative one means that the step gives out energy. Single points in PySCF, in a triple-zeta basis with diffuse functions (quadruple zeta for CCSD(T)), on ωB97X-D3(BJ) structures, with a shared spin–orbit shift and, unless the value is vertical, zero-point energy. A member may never have been made. Each ion has the lowest form that any start reached. Other isomers weren't searched for, and may lie lower. The check that follows covers only the members that are marked as within it. On 16 measured thresholds of dissociative ionisation (of halomethanes, three hydrides and three carbonyls), ωB97M-V is off by a mean of 0.25 eV (2.1%), which passes the limit of 3% that was set beforehand, as do its trends."], "members": [{"member": "e⁻ + Mg(tBu)Cl → MgCl⁺ + tBu + 2 e⁻", "ωB97M-V": 9.73, "PBE0-D3(BJ)": 9.66, "r²SCAN-D4": 9.47, "B2GP-PLYP-D3(BJ)": 9.76, "CCSD(T)": 9.84}, {"member": "e⁻ + Se(tBu)Cl → SeCl⁺ + tBu + 2 e⁻", "ωB97M-V": 11.84, "PBE0-D3(BJ)": 11.7, "r²SCAN-D4": 11.52, "B2GP-PLYP-D3(BJ)": 11.8, "CCSD(T)": 11.95}, {"member": "e⁻ + Te(tBu)Cl → TeCl⁺ + tBu + 2 e⁻", "ωB97M-V": 10.94, "PBE0-D3(BJ)": 10.82, "r²SCAN-D4": 10.6, "B2GP-PLYP-D3(BJ)": 10.91, "CCSD(T)": 10.98}], "agreement": {"margin": 0.05, "all methods": {"on_each_member's_sign": {"agree": 3, "disagree": 0}, "on_each_pair's_order": {"agree": 3, "disagree": 0}}, "PBE0-D3(BJ) against ωB97M-V": {"on_each_member's_sign": {"agree": 3, "disagree": 0}, "on_each_pair's_order": {"agree": 3, "disagree": 0}, "mean_difference": -0.11, "mean_absolute_difference_as_percent_of_the_mean_size": 1.0, "mean_absolute_difference_in_changes_between_members_as_percent_of_their_mean_size": 3.3}, "r²SCAN-D4 against ωB97M-V": {"on_each_member's_sign": {"agree": 3, "disagree": 0}, "on_each_pair's_order": {"agree": 3, "disagree": 0}, "mean_difference": -0.307, "mean_absolute_difference_as_percent_of_the_mean_size": 2.8, "mean_absolute_difference_in_changes_between_members_as_percent_of_their_mean_size": 3.8}, "B2GP-PLYP-D3(BJ) against ωB97M-V": {"on_each_member's_sign": {"agree": 3, "disagree": 0}, "on_each_pair's_order": {"agree": 3, "disagree": 0}, "mean_difference": -0.0133, "mean_absolute_difference_as_percent_of_the_mean_size": 0.3, "mean_absolute_difference_in_changes_between_members_as_percent_of_their_mean_size": 3.3}, "CCSD(T) against ωB97M-V": {"on_each_member's_sign": {"agree": 3, "disagree": 0}, "on_each_pair's_order": {"agree": 3, "disagree": 0}, "mean_difference": 0.0867, "mean_absolute_difference_as_percent_of_the_mean_size": 0.8, "mean_absolute_difference_in_changes_between_members_as_percent_of_their_mean_size": 3.3}}}, {"quantity": "the threshold at 0 K of dissociative attachment, with the electron on what remains, in eV", "methods_and_checks": ["A threshold is the least energy that an electron has to bring for the parts at rest, with no barrier or resonance calculated, and a negative one means that the step gives out energy. Single points in PySCF, in a triple-zeta basis with diffuse functions (quadruple zeta for CCSD(T)), on ωB97X-D3(BJ) structures, with a shared spin–orbit shift and, unless the value is vertical, zero-point energy. A member may never have been made. Each ion has the lowest form that any start reached. Other isomers weren't searched for, and may lie lower. Thresholds of attachment aren't checked against measurements."], "members": [{"member": "e⁻ + Mg(tBu)Cl → MgCl⁻ + tBu", "ωB97M-V": 0.48, "PBE0-D3(BJ)": 0.32, "r²SCAN-D4": 0.29, "B2GP-PLYP-D3(BJ)": 0.52, "CCSD(T)": 0.56}, {"member": "e⁻ + Se(tBu)Cl → SeCl⁻ + tBu", "ωB97M-V": 0.11, "PBE0-D3(BJ)": 0.08, "r²SCAN-D4": -0.05, "B2GP-PLYP-D3(BJ)": 0.15, "CCSD(T)": 0.18}, {"member": "e⁻ + Te(tBu)Cl → TeCl⁻ + tBu", "ωB97M-V": -0.25, "PBE0-D3(BJ)": -0.27, "r²SCAN-D4": -0.42, "B2GP-PLYP-D3(BJ)": -0.17, "CCSD(T)": -0.19}], "agreement": {"margin": 0.05, "all methods": {"on_each_member's_sign": {"agree": 2, "disagree": 0, "too_close_to_tell": 1}, "on_each_pair's_order": {"agree": 3, "disagree": 0}}, "PBE0-D3(BJ) against ωB97M-V": {"on_each_member's_sign": {"agree": 3, "disagree": 0}, "on_each_pair's_order": {"agree": 3, "disagree": 0}, "mean_difference": -0.07, "mean_absolute_difference_as_percent_of_the_mean_size": 25.0, "mean_absolute_difference_in_changes_between_members_as_percent_of_their_mean_size": 19.2}, "r²SCAN-D4 against ωB97M-V": {"on_each_member's_sign": {"agree": 2, "disagree": 0, "too_close_to_tell": 1}, "on_each_pair's_order": {"agree": 3, "disagree": 0}, "mean_difference": -0.173, "mean_absolute_difference_as_percent_of_the_mean_size": 61.9, "mean_absolute_difference_in_changes_between_members_as_percent_of_their_mean_size": 4.1}, "B2GP-PLYP-D3(BJ) against ωB97M-V": {"on_each_member's_sign": {"agree": 3, "disagree": 0}, "on_each_pair's_order": {"agree": 3, "disagree": 0}, "mean_difference": 0.0533, "mean_absolute_difference_as_percent_of_the_mean_size": 19.0, "mean_absolute_difference_in_changes_between_members_as_percent_of_their_mean_size": 5.5}, "CCSD(T) against ωB97M-V": {"on_each_member's_sign": {"agree": 3, "disagree": 0}, "on_each_pair's_order": {"agree": 3, "disagree": 0}, "mean_difference": 0.07, "mean_absolute_difference_as_percent_of_the_mean_size": 25.0, "mean_absolute_difference_in_changes_between_members_as_percent_of_their_mean_size": 2.7}}}]}